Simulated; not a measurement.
{"formula": "Ru2HfSi", "space_group": "P4/mmm", "property": "plasma frequency and Fermi velocity", "method": {"name": "r²SCAN", "program": "The DFT code and BoltzTraP2 26.3.1", "known_error": "In our tests on 28 metals, its plasma frequencies missed the measured ones by 13% in the median and were mostly too high, most of all in the magnets Fe and FeSn, at 1.7 and 2.6 times the measured."}, "notes": ["BoltzTraP2 interpolated the bands from 315 irreducible k-points. The sums over the Fermi surface are at 300 K, without spin–orbit coupling. The plasma frequency is Drude's, unscreened. All electrons are taken to have one mean free path λ, which isn't calculated. Correlations that make electrons heavier are left out."], "caution": "Some of these results are doubtful; see the notes after them.", "values": {"plasma_frequency_eV": 1.25, "rms_fermi_velocity_1e5_m_per_s": 3.88, "resistivity_times_mean_free_path_1e-16_ohm_m2": 141, "lowest_plasma_frequency_eV": 1.21, "highest_plasma_frequency_eV": 1.27, "resistivity_times_mean_free_path_along_best_axis_1e-16_ohm_m2": 138, "resistivity_times_mean_free_path_along_worst_axis_1e-16_ohm_m2": 146}, "structure": {"cell": {"a": 4.279, "c": 3.173}, "sites": [["Ru", "2e", 0, 0.5, 0.5], ["Hf", "1a", 0, 0, 0], ["Si", "1c", 0.5, 0.5, 0]], "relaxed_in": "r²SCAN", "starting_structure": "a calculated one from the Open Quantum Materials Database"}, "ground_state": {"method": "r²SCAN", "program": "dft", "energy_above_hull_meV_per_atom": 70, "magnetic_order": "none"}, "notes_on_the_results": {"notes": ["The plasma frequency is 1.27 eV in the ab plane and 1.21 along c, with a root mean square of 1.25. On their own k-mesh, these sums have 0.058 states per eV and atom at the Fermi level.", "The resistivity times λ is 138 × 10⁻¹⁶ Ω m² in the ab plane and 146 along c, with a harmonic mean of 141.", "In this method it has few carriers, whose number rests on a slight overlap of the bands, so these figures are only rough.", "The remaining notes are on the crystal's structure and ground state.", "The crystal lies 70 meV per atom above another structure of this formula, one from the Materials Project in space group Fm-3m."]}, "run_times": {"this_property": ["r²SCAN single point with band energies, 3 runs (4 atoms, 768 k-points): from 12 s (bands at 315 k-points) to 17 s (bands at 320 k-points) on 4 vCPUs (Intel Xeon), summing to 45 s.", "BoltzTraP2, band interpolation and Boltzmann transport, 2 runs (4 atoms, 3 bands): 4 s (315 irreducible k-points) and 6 s (135 irreducible k-points) on 4 vCPUs (Intel Xeon).", "Together these used 3.7 vCPU-minutes."]}}